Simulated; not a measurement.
{"formula": "HfPd3Zn2", "space_group": "P-3m1", "property": "electric field gradients and quadrupole couplings", "method": {"name": "r²SCAN", "program": "our DFT code", "known_error": "In our tests on 74 crystals, 83 quadrupole couplings of various elements lay typically 10% from the measured ones, and within 25% four times in five, though small ones can be far off."}, "notes": ["The gradients are for atoms at rest. Vzz is the tensor's principal value of largest size. A coupling is the size of eQVzz/h, for the isotope's tabulated quadrupole moment Q (Stone, IAEA, INDC(NDS)-0833, 2021). A site's number counts its element's sites in the structure's order.", "Spin–orbit coupling is left out, which can move the gradients at and beside Hf. In our tests it moved some heavy elements' by next to nothing, and Bi's in Bi₂Se₃ by over half."], "caution": "Some of these results are doubtful; see the notes after them.", "structure": {"cell": {"a": 4.425, "c": 10.865}, "sites": [["Hf", "2d", "1/3", "2/3", 0.1734], ["Pd", "2c", 0, 0, 0.2648], ["Pd", "2d", "1/3", "2/3", 0.4217], ["Pd", "2d", "1/3", "2/3", 0.9181], ["Zn", "1a", 0, 0, 0], ["Zn", "1b", 0, 0, 0.5], ["Zn", "2d", "1/3", "2/3", 0.6648]], "relaxed_in": "r²SCAN", "starting_structure": "a calculated one from the Alexandria database"}, "values": {"sites": {"Hf": {"Vzz_1e21_V_per_m2": -2.01, "asymmetry": 0.0, "isotope": "177Hf", "quadrupole_coupling_size_MHz": 164, "highest_NQR_line_MHz": 35.1}, "Pd1": {"Vzz_1e21_V_per_m2": -2.57, "asymmetry": 0.0, "isotope": "105Pd", "quadrupole_coupling_size_MHz": 41.0, "highest_NQR_line_MHz": 12.3}, "Pd2": {"Vzz_1e21_V_per_m2": 7.07, "asymmetry": 0.0, "isotope": "105Pd", "quadrupole_coupling_size_MHz": 113, "highest_NQR_line_MHz": 33.9}, "Pd3": {"Vzz_1e21_V_per_m2": -0.93, "asymmetry": 0.0, "isotope": "105Pd", "quadrupole_coupling_size_MHz": 14.8, "highest_NQR_line_MHz": 4.44}, "Zn1": {"Vzz_1e21_V_per_m2": 1.37, "asymmetry": 0.0, "Vzz_axis": "along c (towards a neighbouring Pd)", "isotope": "67Zn", "quadrupole_coupling_size_MHz": 4.03, "highest_NQR_line_MHz": 1.21}, "Zn2": {"Vzz_1e21_V_per_m2": -1.67, "asymmetry": 0.0, "Vzz_axis": "along c (towards a neighbouring Pd)", "isotope": "67Zn", "quadrupole_coupling_size_MHz": 4.91, "highest_NQR_line_MHz": 1.47}, "Zn3": {"Vzz_1e21_V_per_m2": 0.88, "asymmetry": 0.0, "Vzz_axis": "along c (towards a neighbouring Pd)", "isotope": "67Zn", "quadrupole_coupling_size_MHz": 2.59, "highest_NQR_line_MHz": 0.777}}}, "ground_state": {"method": "r²SCAN", "program": "our DFT code", "energy_above_hull_meV_per_atom": 31, "magnetic_order": "none"}, "notes_on_the_results": {"notes": ["The gradient at Pd1, Pd2 and Pd3 is what is left of large parts that cancel. In our repeats of gradients over 0.3 × 10²¹ V/m² that passed our other checks, our DFT code's and VASP's sizes differed by over a quarter at 3 of 36 sites of Pd and 12 of 55 of Pt.", "At Hf, Pd1, Pd2 and Pd3, a coarser mesh of k-points may change the gradient by up to a quarter, or by 0.04 × 10²¹ V/m² where it is small."]}, "run_times": {"this_property": ["Our DFT code, r²SCAN single point with electric field gradients (12 atoms, 1,125 k-points): 29 s on 16 vCPUs (Intel Xeon).", "Our DFT code, r²SCAN single point with electric field gradients (12 atoms, 605 k-points): 63 s on 4 vCPUs (Intel Xeon).", "Together these used 12 vCPU-minutes."]}}